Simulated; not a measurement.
{"formula": "Rh2NbIn", "space_group": "I4/mmm", "property": "orbital make-up of the electronic states", "method": {"name": "r²SCAN, with Löwdin's projections of the states", "program": "our DFT code", "known_error": "In our tests on 61 crystals, our DFT code and VASP agreed within 0.05 eV on a centre and 1 point on a share nine times in ten, but another choice of orbitals often changes a share by 10 to 60% of itself, and typically moves a centre by 0.1 eV, or by 0.3 for an early metal's d and 0.7 for a metal's p."}, "notes": ["Our DFT code projects the states on free atoms' orbitals, made orthogonal by Löwdin's method, and our own script averages over energy, so counts and shares are approximate.", "A shell's centre is the mean energy of the middle 80% of its filled states, over all its element's atoms, and its marks are the means around their 10% and 90% points. Its count includes its share of the bonds, so a formally empty shell has one too.", "Energies are from the Fermi level, and states are counted down to −12 eV, or −17 for Nb 4d, In 5s and In 5p. A shell may have gaps between its marks, so its centre is a mean and needn't be a level. Weight in a distant band can pull a mark far out, and the centre too.", "Densities of states are of both spins, and are converged to about 5%, except beside narrow peaks and in dips. Those at the Fermi level are averaged over about 0.1 eV, so beside a steep edge they take in its tail.", "The rest of the states lies in shells that aren't named, such as most elements' outer s, or in no orbital, as between the atoms. Most metals' empty p shells aren't projected on, so their neighbours' counts and shares take in part of that weight.", "These states are calculated without spin–orbit coupling, which would split In 5p."], "values": {"filled_shells": {"Rh 4d": {"electrons_per_atom": 8.3, "centre_eV": -3.11, "lower_mark_eV": -4.8, "upper_mark_eV": -1.5}, "Nb 4d": {"electrons_per_atom": 4.0, "centre_eV": -3.21, "lower_mark_eV": -5.7, "upper_mark_eV": -0.9}, "In 5s": {"electrons_per_atom": 1.1, "centre_eV": -7.1, "lower_mark_eV": -8.5, "upper_mark_eV": -2.4}, "In 5p": {"electrons_per_atom": 2.2, "centre_eV": -3.77, "lower_mark_eV": -5.8, "upper_mark_eV": -1.1}}, "states_at_the_fermi_level_per_eV_per_atom": 0.5, "mean_states_per_eV_per_atom_in_ranges_from_the_fermi_level": {"−1.5 to 0 eV": 0.44, "−0.3 to 0 eV": 0.28, "0 to 0.3 eV": 0.73, "0 to 1.5 eV": 0.95}, "shares_at_the_fermi_level_percent": {"Rh 4d": 46, "Nb 4d": 44, "In 5p": 8, "the rest": 3}, "states_at_the_fermi_level_per_eV_per_atom_of_its_element": {"Rh 4d": 0.46, "Nb 4d": 0.87, "In 5s": 0.003, "In 5p": 0.15}}, "structure": {"cell": {"a": 4.156, "c": 7.426}, "sites": [["Rh", "4d", 0, 0.5, 0.25], ["Nb", "2a", 0, 0, 0], ["In", "2b", 0, 0, 0.5]], "relaxed_in": "r²SCAN", "starting_structure": "a calculated one from the Open Quantum Materials Database"}, "ground_state": {"method": "r²SCAN", "program": "our DFT code", "energy_above_hull_meV_per_atom": 0, "magnetic_order": "none"}, "notes_on_the_results": {"notes": ["Within 1.5 eV of the Fermi level the density of states, per eV and atom and averaged over about 0.1 eV, is highest (1.66) at +0.95 eV. It stays above half of that from +0.68 to +1.23 eV. Within 1.5 eV of the Fermi level it is lowest (0.25) at −0.20 eV."]}, "run_times": {"this_property": ["Our DFT code, r²SCAN single point with density of states (4 atoms, 10×10×10 k-mesh, 18×18×18 k-mesh for the density of states): 28 s on 4 vCPUs (AMD EPYC)."]}}